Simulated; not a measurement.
{"film": "NiSi", "face": "NiSi(111)", "precursor": "Ni(PF3)4", "co_reactants": ["Si2H6"], "about": "A calculated cycle of thermal atomic layer deposition (ALD), in growth on one face of the film itself, so it says nothing of nucleation on another material. Its values are calculated, and use a measurement only where they say so. The precursor and the process may never have been tried, and volatility wasn't calculated. * marks an adsorbed species, (g) a gas and (s) a solid. Formulas show which atoms are joined, and no multiple bonds.", "caveat": "In rev-vdW-DF2's tests of this slab with Cl, CO and an adatom, a finer k-mesh than the energies' moved an energy of adsorption by up to 0.01 eV (0.8%), a wider cell (where the site was the same) by 0.009 eV (0.7%), and more held layers by 0.03 eV (2.3%), where the percentages are of those energies' mean size.", "series": ["Thermal ALD on NiSi(111) with Si2H6, in which the metal's precursor changes", "Thermal ALD on NiSi(111) from Ni(PF3)4, in which the co-reactant changes", "Thermal ALD from Ni(PF3)4 and Si2H6, in which the film or its face changes"], "conditions": "Ni(PF3)4 at 10 Pa for 2 s, then Si2H6 at 100 Pa for 10 s, each followed by 5 s in vacuum.", "method": {"slab": "The slab was cut from the crystal at rev-vdW-DF2's lattice (a = 5.156, b = 3.364, c = 5.600 Å), and is 8.2 Å thick, with its lowest 57% of atoms held and Ni and Si outermost. In rev-vdW-DF2 it had the lowest surface energy, by only 1 to 3%, of 39 endings of 9 low-index faces that aren't polar, each in its smallest cell, at chemical potentials midway between those of the film's equilibria with its two neighbouring solids.", "dft": "Plane-wave PAW DFT in our DFT code. Each adsorbed fragment and each step was calculated alone on a slab about 11 to 14 Å wide. Learned potentials proposed poses and paths, and rev-vdW-DF2 gave the structures and the adsorbates' harmonic vibrations. r²SCAN+rVV10, optB88-vdW and RPBE are single points on those. optB88-vdW is close kin to rev-vdW-DF2, so their agreement shows little. RPBE has no dispersion, and can leave a molecule unbound on those structures, which acts as a false barrier to its landing, so its kinetics means little for bulky precursors.", "network": "The steps were listed by rule: the loss of each ligand, the scissions of small fragments, chosen transfers of H and of ligands, and the ways to volatile products. A step outside that list may be faster. A metal complex or silane that any of our cycles doses is taken only in the pose in which it lands, even where a step makes it on the face. Some have a form that is lower by 0.2 to about 2 eV, so such a step can be far too slow.", "rates": "Harmonic transition-state theory, on the adsorbates' own modes less a saddle's lowest, with those under 50 cm⁻¹ raised to that, and ideal gases with their full entropy. There's no tunnelling, and equivalent paths count once. Diffusion and a molecule's landing in its adsorbed state are assumed to have no barrier. An atom joins or leaves a solid, with no barrier, as a bare adatom. On a flat face a lone one usually lies well above the solid, so the last ligand may leave more easily at a real step or island. A metal atom can also do so with one of the face's O, as at a kink, and in a further run with one halogen. Either can give etching, which may or may not be real. Where DFT's layers of a compound film's own elements, or of Al or Zn, gather into islands, atoms also pass straight between those and the solids, which can speed etching as well as growth, though a step's values are a lone adatom's. Other atoms first have to leave theirs.", "simulation": "Our own mean-field rate equations, with 15 sites a nm² and nothing fitted to measurements, ran from the clean face for up to 100 cycles. Residues can go on building up for thousands, so even a growth that isn't marked as still changing may later fall, or stop. By-products never return, one with a metal, Si or B but no C or H leaves no faster than its vapour pressure in that functional allows (where it isn't also a reactant, and the calculated solids and 100 Pa of O2 can make it up; RPBE's is often many powers of ten above the others', and can give false etching), and the face keeps its structure. In a cycle, residues stay on top and block the face, and a solid that their chemical potentials favour is only noted. The precursor was also run by itself, on the steps that all its cycles on this face share, and once more with its metal's carbides, nitrides, oxides and phosphides free to grow and one atomic layer of the film within reach. Any carbon of its own can also become graphite, with no barrier, in a third such run, and in no other. In those three its own O, and its N except on a nitride, are crowded as its other fragments are. No other solid has a surface of its own, so the model can miss the growth of an oxide that ends a real window. The cycles ended sooner only where they repeated exactly, or were very slow to integrate. Any others are marked as still changing if their deposit varied by over 5% plus 0.005 atoms a nm² in the last 30, unless they swing. A swing's mean can depend on the time steps. The metal and each calculated compound of the film's two elements can grow, with no barrier to nucleation or to mixing, though a bare metal atom reaches a compound only through its pure solid, and one atomic layer of the earlier film can react in each cycle, or in the whole of a reactant's run by itself. Many windows rest on that depth. Si or B that nothing takes up stays adsorbed, so its dose limits itself by assumption. Bare foreign adatoms that are under 1e-20 a site name no solid, unless the face also holds islands of them, or bare carbon chains.", "crowding": "A fragment's binding weakens as in DFT's layers of it, or of one with the same two or more atoms other than H, and steeply beyond the densest, which a small cell can make too sharp for a large ligand. Any other, and NH3, is raised by the layer's spreading pressure times its van der Waals footprint, and if it's volatile by at most its binding. Any attraction in DFT's layers is left out, unless single atoms gather into islands. A gas with a calculated vapour pressure counts as volatile above 1e-4 Pa, a sharp switch that can itself start or stop the growth. Only this cycle's own layers lend their curves, so another cycle on this face may crowd the same fragment differently. A molecule that may lie on top of the layer takes almost no room, so one that evaporates slowly can pile up past a layer. A metal complex's saddle is raised as its reactants are, and any other by the mean of its two sides. There are no hydrogen bonds between unlike species, so NH3 and H2O are hindered too much. In 5678 of our rev-vdW-DF2 calculations of a fragment or a saddle in a layer of another, made after this rule was chosen, the mean rise was 0.52 eV, and 0.80 eV by this rule, whose mean error was 0.50 eV (77% of the rises' mean size). 40% of those layers were of O, CO, Cl or F, and 75% on pure metals. A full layer can jam, since a step's products need their whole size in it, which can give a false lack of growth. Growth can be very sensitive to those sizes: making one residue 7% smaller cut one cycle's a hundredfold, and giving fragments that differ only in H their own sizes, in place of one, moved some onsets by over 200 K, in several functionals alike. The model also assumes that H crowds only H, that bare metal atoms crowd only each other, that a co-reactant's own O, N, halogen, Si, B, Al or Zn species crowd only each other (but for O beside a halide or oxide precursor), and that all the rest crowd each other. In DFT's layers those groups do crowd each other. The assumption stands in for a real layer's defects and for reactions on top of it, so the groups' amounts can add up to more than a real face holds. One further run has a single group."}, "checks_against_measurements": ["This model missed our pass mark against published processes (70% of each outcome right, and temperatures within 50 K, better than guessing their median and 75% in order). So did an earlier version, whose cases guided its changes. It ran at its own doses, on flat faces, and is fitted to no case, but wasn't built blind to any. Growth counted, self-limited or not, at any temperature that the paper tried, unless one foreign solid stayed favoured. The figures are rev-vdW-DF2's. Its new cases are too few for a pass. Of 6 processes that grew the metal, it grew it in 3, but all of those are just old cases with one more dose. In 6 that grew an oxide or a nitride, it grew no metal, but nothing else either. For 7 precursors, its temperatures of decomposition were a mean 219 K from the published ones (42% of the absolute temperature; +162 K with its sign), or 120 K (23%; +40 K) if their carbon can become graphite, against 85 K for guessing their median. Many of the published ones are only upper bounds, and one is disputed. On the old cases, which are no test of the changes, it grew the metal in 19 of the 24 that did (RPBE in 4, and rev-vdW-DF2 in 2 if every adsorbate crowds every other), and wrongly in 3 of the 11 that didn't. It was off by 78 K (16%; +58 K) in 18 lowest reported temperatures of growth, against 47 K for guessing, and by 267 K (50%; +255 K) in 8 of decomposition, or 126 K (24%; +37 K) with graphite, against 86 K. Temperatures outside 50 to 650 °C count as those ends, and without graphite 9 of the 15 precursors didn't decompose below 650 °C. Most of the processes that grew the metal burn the ligands of Ru, Rh or Ir, and none confirms the model's growth from a chloride, or of a silicide or an aluminide.", "Against the tabulated enthalpies of 26 whole reactions of 12 precursors (halides, carbonyls and RuO₄), for each molecule of precursor, the mean absolute error was 1.57 eV (47% of the mean size) in rev-vdW-DF2, 1.59 (47%) in r²SCAN+rVV10, 1.94 (57%) in optB88-vdW and 1.76 (52%) in RPBE. Every one was too far uphill in every method, so the methods' spread doesn't show this error. VASP repeated three of them in all but RPBE, and was a further 0.05 to 0.36 eV uphill (2% to 13% of the error). In rev-vdW-DF2, 93 differences between them of over 0.3 eV (5.1 on average) were 15% off, and 95% had the right sign. So rev-vdW-DF2 missed our pass mark (0.5 eV and 15%). For 3 that burn two precursors' ligands, the mean absolute error was 5.53 eV (8.9% of the mean size) in rev-vdW-DF2, 4.46 (7.1%) in r²SCAN+rVV10, 5.67 (9.1%) in optB88-vdW and 4.88 (7.8%) in RPBE. So rev-vdW-DF2 missed our pass mark (the same).", "Against 15 barriers of small molecules on Ru, Rh, Ir and NiAl, derived from measurements (three are those of functionals that match molecular beams, one of them RPBE), the mean absolute error was 0.41 eV (46% of the mean size) in rev-vdW-DF2, 0.50 (55%) in r²SCAN+rVV10, 0.35 (39%) in optB88-vdW and 0.16 (18%) in RPBE. On average rev-vdW-DF2 put the 7 from the gas 0.56 eV (77%) too low, the 5 splittings on the surface 0.29 eV (31%) too low and the 3 recombinations 0.28 eV (22%) too high. In rev-vdW-DF2, 29 differences between them of over 0.2 eV (0.87 on average) were 58% off, and 86% had the right sign. So rev-vdW-DF2 missed our pass mark (0.2 eV and 25%, with differences under 50% off and 85% right in sign). RPBE met it. Trends between faces are barely tested. No measured case had a halogen, a precursor or a large ligand, or was on Mo or a silicide.", "Against 9 binding energies of H, O and small molecules on Ru, Rh and Ir, derived from measurements, the mean absolute error was 0.33 eV (29% of the mean size) in rev-vdW-DF2, 0.49 (43%) in r²SCAN+rVV10, 0.33 (29%) in optB88-vdW and 0.29 (25%) in RPBE. In rev-vdW-DF2, all of them were too strong. RPBE's error is mostly that of NH₃ and two alkanes, which it binds too weakly or not at all. In rev-vdW-DF2, 7 differences between them of over 0.2 eV (0.61 on average) were 25% off, and 100% had the right sign. So rev-vdW-DF2 missed our pass mark (0.2 eV and 25%, with differences under 50% off and 85% right in sign). Trends between faces are barely tested. No measured case had a halogen, a precursor or a large ligand, or was on Mo or a compound."], "this_network": {"fragments": 34, "steps": {"with a saddle": 32, "with no saddle on their lowest proposed path": 3, "with an estimated top": 1, "dropped, since a fragment of theirs falls apart by itself": 1}, "layers": 9}, "how_steps_are_given": "Each functional's list is the reaction energy and the barrier (electronic, in eV), and log10 of the rate constant per second at 200, 300 and 400 °C. All are for the bare face, and count from reactants that lie apart, so crowding changes them. A rate is the constant times each reactant's coverage, and a landing's is for one site at its dose's pressure. The bonds and the prefactor are rev-vdW-DF2's, and the prefactor goes with the electronic barrier at 300 °C. The lists of fastest steps rank only scissions, chosen transfers and desorption, and not additions or most other reverse steps, which may be faster.", "cycle": {"simulation": "rev-vdW-DF2's at 400 °C", "outcome": "no growth of NiSi", "route": "A closed route for one unit of film, which doesn't run at any useful rate. It's pieced together from the commonest steps in any of that simulation's cycles, with a preference for taking up a co-reactant and for ordinary by-products.", "net": {"reaction": "Ni(PF3)4(g) + 1/2 Si2H6(g) → NiSi(s) + 4 PF3(g) + 3/2 H2(g)", "electronic energy, and free energy at 200, 300 and 400 °C with each gas at 1 bar, in eV": {"rev-vdW-DF2": [0.64, -2.41, -2.98, -3.55], "r²SCAN+rVV10": [1.44, -1.62, -2.19, -2.75], "optB88-vdW": [0.79, -2.26, -2.83, -3.4], "RPBE": [0.46, -2.6, -3.17, -3.73]}, "agreement": "The functionals agree on the sign at 300 °C, where they differ by up to 0.98 eV, or 35% of its mean size.", "by_other_methods": {"about": "Enthalpy at 298 K, partly from measurement. The gases and the solid's free atoms are in each method, in Gaussians, with rev-vdW-DF2's vibrations. The atoms condense by their elements' measured enthalpies of sublimation (CRC Handbook, 2000), and a compound forms from its elements in rev-vdW-DF2. It has no spin–orbit coupling, whose lowering of a heavy atom would put deposition further downhill. No rate or simulation uses it. Against the tabulated enthalpies of 12 reductions of gaseous halides and oxides by H₂, the mean absolute error was 0.46 eV (20% of the mean size) in ωB97M-V, 0.55 (23%) in ωB97M(2) and 0.35 (15%) in CCSD(T). So ωB97M-V missed our pass mark (0.5 eV and 15%). On the 26 reactions by which the slabs' methods were checked, the mean absolute error was 0.72 eV (21% of the mean size) in ωB97M-V, 0.85 (25%) in ωB97M(2) and 0.32 (9.4%) in CCSD(T). On the 3 that burn ligands, the mean absolute error was 1.68 eV (2.7% of the mean size) in ωB97M-V, 1.68 (2.7%) in ωB97M(2) and 0.32 (2.1%) in CCSD(T) (on the 1 that gave a value). No scored case had Rh or Ir. The double hybrid ωB97M(2) can break down on Ni and Co complexes: it gives 4.0 eV for Ni(CO)4 → Ni + 4 CO, over twice CCSD(T)'s 1.9. No scored case had Co.", "enthalpy_at_25_°C_eV": {"CCSD(T)": 0.49, "ωB97M-V": -0.25, "ωB97M(2)": 2.44}}}, "doses": [{"dose": "Ni(PF3)4", "sum": "Ni(PF3)4(g) + Si* → NiSi(s) + 4 PF3(g)", "steps": [{"step": "Ni(PF3)4(g) → Ni(PF3)4*", "rev-vdW-DF2": [-0.53, 0.0, 3.6, 3.6, 3.4], "r²SCAN+rVV10": [-0.63, 0.0, 3.6, 3.6, 3.5], "optB88-vdW": [-0.73, 0.0, 3.6, 3.6, 3.5], "RPBE": [0.25, 0.25, -3.7, -3.0, -2.5]}, {"step": "Ni(PF3)4* → Ni(PF3)3* + PF3*", "rev-vdW-DF2": [-1.17, 0.93, 1.8, 3.5, 4.6], "r²SCAN+rVV10": [-1.38, 0.93, 1.8, 3.5, 4.7], "optB88-vdW": [-1.05, 0.91, 1.9, 3.6, 4.8], "RPBE": [-0.45, 1.56, -5.0, -2.1, -0.1], "bonds_at_the_saddle": "Ni–P 2.29 Å", "log10_prefactor": 11.6}, {"step": "Ni(PF3)3* → Ni(PF3)2* + PF3*", "rev-vdW-DF2": [-0.6, 0.45, 7.2, 8.1, 8.7], "r²SCAN+rVV10": [-0.86, 0.4, 7.8, 8.6, 9.1], "optB88-vdW": [-0.46, 0.52, 6.5, 7.5, 8.2], "RPBE": [-0.45, 0.71, 4.5, 5.8, 6.7], "bonds_at_the_saddle": "Ni–P 3.79 Å", "log10_prefactor": 12.1}, {"step": "Ni(PF3)2* → Ni(PF3)* + PF3*", "rev-vdW-DF2": [-0.47, 0.39, 8.8, 9.5, 10.0], "r²SCAN+rVV10": [-0.45, 0.61, 6.5, 7.6, 8.4], "optB88-vdW": [-0.41, 0.38, 9.0, 9.7, 10.2], "RPBE": [-0.53, 0.44, 8.3, 9.1, 9.6], "bonds_at_the_saddle": "Ni–P 2.54 Å", "log10_prefactor": 13.0}, {"step": "Ni(PF3)* → Ni* + PF3*", "rev-vdW-DF2": [0.82, 0.94, 2.6, 4.3, 5.6], "r²SCAN+rVV10": [0.88, 1.02, 1.7, 3.6, 4.9], "optB88-vdW": [0.83, 0.95, 2.4, 4.2, 5.4], "RPBE": [0.87, 1.04, 1.5, 3.4, 4.8], "bonds_at_the_saddle": "Ni–P 2.26 Å", "log10_prefactor": 12.6}, {"step": "PF3* → PF3(g)", "times": "4", "rev-vdW-DF2": [0.84, 0.84, 8.5, 9.8, 10.7], "r²SCAN+rVV10": [1.15, 1.15, 5.2, 7.1, 8.4], "optB88-vdW": [0.81, 0.81, 8.8, 10.1, 10.9], "RPBE": [0.3, 0.3, 13.0, 13.1, 13.1], "log10_prefactor": 17.2}, {"step": "Ni* → Ni(s)", "reaction_energy_eV": {"rev-vdW-DF2": 0.51, "r²SCAN+rVV10": 0.51, "optB88-vdW": 0.49, "RPBE": 0.59}}, {"step": "Ni(s) + Si* → NiSi(s)", "reaction_energy_eV": {"rev-vdW-DF2": -0.52, "r²SCAN+rVV10": -0.36, "optB88-vdW": -0.51, "RPBE": -0.45}}]}, {"dose": "Si2H6", "sum": "1/2 Si2H6(g) → 3/2 H2(g) + Si*", "steps": [{"step": "Si2H6(g) → Si2H6*", "times": "1/2", "rev-vdW-DF2": [-0.45, 0.0, 5.0, 5.0, 4.7], "r²SCAN+rVV10": [-0.6, 0.0, 5.0, 5.0, 4.9], "optB88-vdW": [-0.31, 0.0, 4.3, 3.8, 3.6], "RPBE": [0.38, 0.38, -3.0, -2.2, -1.6]}, {"step": "Si2H6* → SiH3SiH2* + H*", "times": "1/2", "note": "Its lowest proposed path had no saddle. Any further barrier is the height of a pose on that path over the lowest one.", "rev-vdW-DF2": [-1.25, 0.0, 13.0, 13.1, 13.1], "r²SCAN+rVV10": [-1.34, 0.0, 13.0, 13.1, 13.1], "optB88-vdW": [-1.45, 0.0, 13.0, 13.1, 13.1], "RPBE": [-1.41, 0.0, 13.0, 13.1, 13.1], "log10_prefactor": 13.1}, {"step": "SiH3SiH2* → SiH2* + SiH3*", "times": "1/2", "rev-vdW-DF2": [-0.59, 0.11, 10.5, 10.7, 10.8], "r²SCAN+rVV10": [-0.69, 0.06, 11.1, 11.2, 11.2], "optB88-vdW": [-0.55, 0.29, 8.6, 9.1, 9.5], "RPBE": [-0.55, 0.3, 8.5, 9.0, 9.4], "bonds_at_the_saddle": "Si–Si 3.02 Å", "log10_prefactor": 11.7}, {"step": "SiH3* → SiH2* + H*", "times": "1/2", "rev-vdW-DF2": [-0.44, 0.41, 8.4, 9.1, 9.5], "r²SCAN+rVV10": [-0.56, 0.31, 9.4, 9.9, 10.3], "optB88-vdW": [-0.39, 0.54, 7.0, 7.9, 8.6], "RPBE": [-0.4, 0.5, 7.4, 8.2, 8.8], "bonds_at_the_saddle": "Si–H 2.18 Å", "log10_prefactor": 12.6}, {"step": "SiH2* → SiH* + H*", "rev-vdW-DF2": [-0.92, 0.3, 9.6, 10.0, 10.4], "r²SCAN+rVV10": [-1.16, 0.25, 10.1, 10.5, 10.8], "optB88-vdW": [-0.81, 0.41, 8.3, 9.0, 9.5], "RPBE": [-0.87, 0.34, 9.1, 9.6, 10.0], "bonds_at_the_saddle": "Si–H 1.81 Å", "log10_prefactor": 12.7}, {"step": "SiH* → Si* + H*", "rev-vdW-DF2": [-0.28, 0.56, 7.5, 8.5, 9.2], "r²SCAN+rVV10": [-0.32, 0.56, 7.5, 8.5, 9.2], "optB88-vdW": [-0.27, 0.62, 6.9, 8.0, 8.8], "RPBE": [-0.26, 0.6, 7.1, 8.2, 8.9], "bonds_at_the_saddle": "Si–H 2.02 Å", "log10_prefactor": 13.5}, {"step": "2 H* → H2*", "times": "3/2", "rev-vdW-DF2": [1.15, 1.33, -0.4, 2.0, 3.7], "r²SCAN+rVV10": [1.43, 1.52, -2.3, 0.4, 2.3], "optB88-vdW": [1.15, 1.39, -1.0, 1.5, 3.2], "RPBE": [1.08, 1.35, -0.6, 1.8, 3.5], "bonds_at_the_saddle": "H–H 0.88 Å", "log10_prefactor": 13.7}, {"step": "H2* → H2(g)", "times": "3/2", "rev-vdW-DF2": [0.07, 0.07, 10.9, 10.9, 10.8], "r²SCAN+rVV10": [0.06, 0.06, 11.0, 11.0, 10.9], "optB88-vdW": [0.08, 0.08, 10.7, 10.7, 10.7], "RPBE": [-0.02, 0.0, 11.8, 11.6, 11.4], "log10_prefactor": 11.5}]}]}, "competing_reactions": {"fastest_steps_of_each_reactant_and_ligand": {"Ni(PF3)4*": [{"step": "Ni(PF3)4* → Ni(PF3)4(g)", "rev-vdW-DF2": [0.53, 0.53, 12.0, 12.8, 13.1], "r²SCAN+rVV10": [0.63, 0.63, 10.9, 11.9, 12.5], "optB88-vdW": [0.73, 0.73, 9.8, 11.0, 11.8], "RPBE": [-0.25, 0.0, 13.0, 13.1, 13.1], "log10_prefactor": 17.4}, {"step": "Ni(PF3)4* → Ni(PF3)3* + PF3*", "values": "as above"}], "Si2H6*": [{"step": "Si2H6* → SiH3SiH2* + H*", "values": "as above"}, {"step": "Si2H6* → Si2H6(g)", "rev-vdW-DF2": [0.45, 0.45, 12.2, 12.9, 13.1], "r²SCAN+rVV10": [0.6, 0.6, 10.6, 11.6, 12.3], "optB88-vdW": [0.31, 0.31, 13.0, 13.1, 13.1], "RPBE": [-0.38, 0.0, 13.0, 13.1, 13.1], "log10_prefactor": 16.9}, {"step": "Si2H6* → 2 SiH3*", "rev-vdW-DF2": [-1.41, 0.53, 7.5, 8.5, 9.1], "r²SCAN+rVV10": [-1.47, 0.53, 7.6, 8.5, 9.1], "optB88-vdW": [-1.6, 0.59, 6.9, 8.0, 8.7], "RPBE": [-1.56, 0.62, 6.6, 7.7, 8.4], "bonds_at_the_saddle": "Si–Si 2.72 Å", "log10_prefactor": 13.1}], "PF3*": [{"step": "PF3* → PF3(g)", "values": "as above"}, {"step": "PF3* → PF2* + F*", "rev-vdW-DF2": [-1.1, 0.68, 5.7, 6.9, 7.8], "r²SCAN+rVV10": [-1.18, 0.76, 4.9, 6.2, 7.2], "optB88-vdW": [-1.13, 0.7, 5.5, 6.8, 7.7], "RPBE": [-1.11, 0.76, 4.9, 6.3, 7.2], "bonds_at_the_saddle": "P–F 1.96 Å", "log10_prefactor": 12.9}]}, "the_precursor_alone": {"about": "One dose and purge of the precursor on the clean face at 400 °C, in rev-vdW-DF2's simulation.", "gases_given_off_less_taken_up_per_nm2": {}, "left_on_each_nm2": {"Si*": 2.6, "Ni*": 1.2}}, "by_thermodynamics": {"about": "Each reactant's most favourable overall reaction by itself or with the film, whatever its rate, among the calculated solids and this network's gases, by rev-vdW-DF2's free energy at 300 °C.", "Ni(PF3)4": {"reaction": "3 NiSi(s) + Ni(PF3)4(g) → 2/3 Ni5P4(s) + 2/3 NiP2(s) + 3 SiF4(g)", "electronic energy, and free energy at 200, 300 and 400 °C with each gas at 1 bar, in eV": {"rev-vdW-DF2": [-8.94, -10.24, -10.48, -10.72], "r²SCAN+rVV10": [-9.4, -10.7, -10.94, -11.18], "optB88-vdW": [-9.22, -10.51, -10.76, -10.99], "RPBE": [-8.33, -9.62, -9.87, -10.1]}, "agreement": "The functionals agree on the sign at 300 °C, where they differ by up to 1.07 eV, or 10% of its mean size."}, "Si2H6": {"reaction": "2 NiSi(s) + Si2H6(g) → 2 NiSi2(s) + 3 H2(g)", "electronic energy, and free energy at 200, 300 and 400 °C with each gas at 1 bar, in eV": {"rev-vdW-DF2": [-0.56, -1.57, -1.75, -1.94], "r²SCAN+rVV10": [-0.69, -1.7, -1.88, -2.07], "optB88-vdW": [-0.3, -1.3, -1.49, -1.68], "RPBE": [-0.16, -1.17, -1.35, -1.54]}, "agreement": "The functionals agree on the sign at 300 °C, where they differ by up to 0.53 eV, or 33% of its mean size."}}, "decomposition_in_the_gas": {"method": "Single points in Gaussian bases in our DFT code, on PBE0-D3(BJ) structures, for the single steps that a search with the learned potential OrbMol-v2 found likeliest. Saddles have transition-state theory's rates, and bonds that break without one a ceiling, from rejoining at every collision. The rates are for 10 Pa of the vapour in 100 Pa of N2, and are forward ones alone, so less is lost where the products rejoin. Surfaces, chains and routes of several steps aren't counted, and can be far faster. Against 5 measured rates of silanes' and aluminium alkyls' eliminations at high pressure, the rates were off by a mean factor of 18.1 in ωB97M-V, 19.8 in PBE0-D3(BJ) and 86.0 in r²SCAN-D4. As free-energy barriers, in ωB97M-V, 8 differences between them of over 0.2 eV (0.68 on average) were 29% off, and 100% had the right sign. So ωB97M-V missed our pass mark (tenfold, with differences under 50% off and 85% right in sign). No transition metal's rate was checked, nor the slowing at low pressure. These rates aren't in the simulation.", "Ni(PF3)4": {"fastest_at_400_°C": "Ni(PF3)4 → Ni(PF3)3 + PF3", "log10 of a ceiling on the calculated channels' forward rate per second at 200, 300 and 400 °C": {"ωB97M-V": [4.4, 6.3, 6.7], "PBE0-D3(BJ)": [3.4, 6.0, 6.6], "r²SCAN-D4": [0.8, 4.1, 6.1], "ωB97M(2)": [-0.8, 2.8, 5.3], "CCSD(T)": [2.4, 5.4, 6.5]}}, "Si2H6": {"fastest_at_400_°C": "Si2H6 → SiH4 + SiH2", "doubts": ["Some of these results are doubtful; see the notes after them."], "log10 of the calculated channels' forward rate per second at 200, 300 and 400 °C": {"ωB97M-V": [-7.6, -3.8, -1.2], "PBE0-D3(BJ)": [-9.8, -5.4, -2.5], "r²SCAN-D4": [-9.9, -5.5, -2.6], "ωB97M(2)": [-8.0, -4.1, -1.5], "CCSD(T)": [-8.0, -4.1, -1.5]}, "notes_on_the_results": {"doubts": ["This molecule is one of the check's. At 327 °C and high pressure, ωB97M-V's rate for single molecules is 25 times too fast."]}}}}, "simulated_growth": {"about": "Simulated every 25 °C. Growth is the metal's atoms a nm² in the last cycle, and counts from 0.15. It's unlimited, as in chemical vapour deposition, if it's over 30 or if a dose of the precursor by itself still deposits over a quarter as much after 200 to 1,900 s of it, on the shared steps, which lack any traps or routes that this cycle's add. That deposit may then still be changing, by tenfold or more. What one reactant deposits otherwise is named at about that share, and etching is a net loss of the metal. Such rates assume an endless supply of gas. Self-limited growth needn't be saturated, since the cycle may clear the residues that stop a reactant by itself. A window is where growth is self-limited, the metal's share of the deposit is within 9 at.% of the film's, the precursor doesn't go on depositing with its residues, and no foreign solid is named. One is named only if it's favoured at the end of every dose (in unlimited growth, of the precursor's), among the elements and the incomplete set of compounds, nearly all binary, that were calculated. The face also has to hold over one atom a nm² of each of its foreign elements, even if only in whole ligands, so a solid may be favoured within a window too. Of several, the one that gains most for each of its atoms is named, though another may be more stable. All four functionals put every checked deposition from a halide, a carbonyl or RuO4 too far uphill, by about half of its enthalpy's mean size, so a lack of growth, or etching, may be false even where they agree.", "rev-vdW-DF2": {"outcomes": {"50 to 650 °C": "no growth of NiSi"}, "°C": [100, 150, 200, 250, 300, 350, 400], "Ni in a cycle": [0, 0, 0, 0, 0, 0, 0], "Si in a cycle": [0, 0, 0, 0, 0, 0, 0], "Ni from the precursor alone": [0, 0, 0, 0, 0, 0, 0], "at_400_°C_where_the_cycles_give_no_growth": {"left_on_each_nm2": {"Si*": 13}, "most_limiting_step": "Ni(PF3)4* → Ni(PF3)3* + PF3*, in the dose and purge of Ni(PF3)4. Its barrier on the bare face is 0.93 eV. Made ten times faster both ways, it raises the growth a few cycles later from 0.00023 to 0.0023, the most of 11 tried that pile up no residue. Over the last 20 of 200 more cycles the mean growth is 0.0023 with that haste, and 0.00023 without."}}, "r²SCAN+rVV10": {"outcomes": {"50 to 650 °C": "no growth of NiSi"}, "°C": [100, 150, 200, 250, 300, 350, 400], "Ni in a cycle": [0, 0, 0, 0, 0, 0, 0], "Si in a cycle": [0, 0, 0, 0, 0, 0, 0], "Ni from the precursor alone": [0, 0, 0, 0, 0, 0, 0], "at_400_°C_where_the_cycles_give_no_growth": {"left_on_each_nm2": {"Si*": 13, "F*": 0.076}, "most_limiting_step": "Ni(PF3)4* → Ni(PF3)3* + PF3*, in the dose and purge of Ni(PF3)4. Its barrier on the bare face is 0.93 eV. Made ten times faster both ways, it raises the growth a few cycles later from 0.0012 to 0.012, the most of 17 tried that pile up no residue. Over the last 20 of 200 more cycles the mean growth is 0.0086 with that haste, and 0.0012 without."}}, "optB88-vdW": {"outcomes": {"50 to 650 °C": "no growth of NiSi"}, "°C": [100, 150, 200, 250, 300, 350, 400], "Ni in a cycle": [0, 0, 0, 0, 0, 0.0069, 0.01], "Si in a cycle": [0, 0, 0, 0.0056, 0.0091, 0.014, 0.02], "Ni from the precursor alone": [0, 0, 0, 0, 0, 0.0054, 0.008], "at_400_°C_where_the_cycles_give_no_growth": {"left_on_each_nm2": {"Si*": 13}, "most_limiting_step": "Ni(PF3)4* → Ni(PF3)3* + PF3*, in the dose and purge of Ni(PF3)4. Its barrier on the bare face is 0.91 eV. Made ten times faster both ways, it raises the growth a few cycles later from 0.01 to 0.1, the most of 11 tried that pile up no residue. Over the last 20 of 200 more cycles the mean growth is 0.098 with that haste, and 0.01 without."}}, "RPBE": {"outcomes": {"50 to 650 °C": "no growth of NiSi"}, "°C": [100, 150, 200, 250, 300, 350, 400], "Ni in a cycle": [0, 0.0092, 0, 0, 0, 0, 0], "Si in a cycle": [0, 0.011, 0.019, 0.054, 0, 0, 0], "Ni from the precursor alone": [0, 0, 0, 0, 0, 0, 0], "still_changing_in_the_last_cycle": "275 °C", "at_400_°C_where_the_cycles_give_no_growth": {"left_on_each_nm2": {"Si*": 13}}}, "rev-vdW-DF2, if every adsorbate crowds every other": {"50 to 650 °C": "no growth of NiSi"}}, "one_simulated_cycle": {"about": "Cycle 100 of rev-vdW-DF2's simulation at 400 °C, on each nm². Only the largest amounts are given.", "doses": [{"dose": "Ni(PF3)4", "gases_given_off_less_taken_up": {}, "left_after_its_purge": {"Si*": 13}, "change_in_solids": {}}, {"dose": "Si2H6", "gases_given_off_less_taken_up": {}, "left_after_its_purge": {"Si*": 13}, "change_in_solids": {}}]}, "simulated_window_up_to_400_°C": {"rev-vdW-DF2": "none", "r²SCAN+rVV10": "none", "optB88-vdW": "none", "RPBE": "none", "agreement": "No functional has one.", "rev-vdW-DF2, if every adsorbate crowds every other": "none"}}